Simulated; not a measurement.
{"formula": "Zr3S", "space_group": "Cmcm", "property": "electron–phonon coupling and superconductivity", "method": {"name": "Harmonic phonons and their coupling to the electrons by linear response in r²SCAN, without spin–orbit coupling, and then the isotropic Eliashberg equations, with an assumed μ* of 0.13, the conventional value (arXiv:cond-mat/9604124), which we take at the phonons' root mean square energy", "program": "dft", "known_error": "In our tests on 39 superconductors it gave 0.3 to 5.5 times the measured transition temperature, and typically 1.3 times, on 20 its λ was typically 1.5 times the value inferred from experiment, and a few metals that hardly superconduct, or don't, got transitions of up to 12 K."}, "notes": ["The mesh of phonons stands for a supercell 13 Å wide. The electrons' smearing of 0.4 eV, with which the phonons were calculated, can hide a weak charge-density wave. For the sums over the Fermi surface, the phonons and their coupling were interpolated onto a much denser mesh.", "Our own script gets the gap at 0 K, which is Δ and not 2Δ, from the isotropic transition by Mitrović's fit, the coherence length from that gap, and the penetration depth from λ and the plasma energy, as means over directions for a crystal without defects."], "caution": "Some of these results are doubtful; see the notes after them.", "structure": {"cell": {"a": 3.634, "b": 10.164, "c": 8.474}, "sites": [["Zr", "4c", 0, 0.057, 0.25], ["Zr", "8f", 0, 0.3603, 0.046], ["S", "4c", 0, 0.7702, 0.25]], "relaxed_in": "r²SCAN", "starting_structure": "a calculated one from the Alexandria database"}, "values": {"electron_phonon_coupling_lambda": 0.41, "lambda_by_the_element_that_moves": {"Zr": 0.35, "S": 0.06}, "three_lowest_branches_share_of_lambda_percent": 23, "most_strongly_coupled_share_of_the_zone_that_gives_half_of_lambda_percent": 41, "superconducting_temperature_K": 0.38, "superconducting_temperature_at_other_mu_star_K": {"0.10": 0.87, "0.16": 0.13}, "superconducting_temperature_anisotropic_K": 0.52, "superconducting_temperature_by_mcmillans_formula_K": 0.43, "superconducting_temperature_by_allen_and_dynes_formula_K": 0.44, "superconducting_gap_meV": 0.057, "london_penetration_depth_nm": 90, "coherence_length_nm": 830, "sommerfeld_coefficient_with_phonon_enhancement_mJ_per_K2_per_mol_of_formula_units": 6.6, "states_of_both_spins_at_fermi_level_per_eV_per_atom": 0.49, "plasma_energy_eV": 2.6, "root_mean_square_fermi_speed_1e6_m_per_s": 0.32, "coupling_weighted_logarithmic_mean_phonon_energy_meV": 18, "coupling_weighted_root_mean_square_phonon_energy_meV": 20, "lambda_times_mean_square_phonon_energy_meV2": 160, "phonon_energy_below_which_half_of_lambda_lies_meV": 18, "highest_phonon_energy_meV": 40}, "ground_state": {"method": "r²SCAN", "program": "dft", "energy_above_hull_meV_per_atom": 28, "magnetic_order": "none"}, "notes_on_the_results": {"notes": ["The anisotropic transition temperature is from equations that let the gap vary over the Fermi surface, and follow the density of states away from the Fermi level. At a quarter of that temperature, the middle 90% of the states at the Fermi level have gaps of 0.042 to 0.099 meV, a spread of 82% of their mean. With a transition under 1 K, that spread is unsure, and isn't among the values.", "With an eighth of the points on the mesh for the Fermi surface, λ comes out within 1%, and the transition within 0.1 K. The full mesh's density of states is within 3% of the converged one. The phonons' own mesh wasn't refined. At q = (0, 0, 0.5), q = (0, 1, 0.5) and q = (0.5, 0.5, 0) in the reciprocal axes of the cell that is given, where a distortion would double the primitive cell, the phonons are merely interpolated, so an instability there could be missed.", "The remaining notes are on the crystal's structure and ground state.", "Learned potentials relaxed some other structures of this formula and put them higher, and DFT didn't calculate them, so one may still be lower."]}, "run_times": {"this_property": ["r²SCAN single point, 2 runs (8 atoms): 6 s (81 k-points) and 23 s (600 k-points) on 4 vCPUs (AMD EPYC).", "r²SCAN relaxation (8 atoms, 240 k-points, 4 steps): 10 s on 16 vCPUs (AMD EPYC).", "r²SCAN DFPT electron–phonon coupling with its ground state, Boltzmann resistivity and Eliashberg equations (8 atoms, 324 k-points, 12-point q-mesh, 2,592-point fine k- and q-mesh): 28 min on 60 vCPUs (AMD EPYC).", "Together these used 28 vCPU-hours."]}}